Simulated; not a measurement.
{"title": "On HfF₄(100), one Hf atom takes 1 CH₃COO in exchange for the surface's halide", "sort": "ligand exchange", "process": "A model of a step in thermal atomic layer etching. Materials and reagents are varied systematically, so this pair needn't be a known or workable etch.", "surface": "HfF₄(100). The reacting atom is one of the top Hf atoms, chosen for its low coordination. It starts with 6 F as neighbours, of which 1 F is terminal.", "notation": "Each energy is that of its equation's right side less the left, so it's negative where energy is released. What isn't in square brackets is a gas.", "series": [{"series": "On fluorides and fluorinated surfaces, a metal atom takes 1 CH₃COO in exchange for the surface's halide", "what_changes": "the surface", "here": "HfF₄(100)"}, {"series": "On HfF₄(100), one Hf atom takes 1 of an anionic ligand in exchange for the surface's halide", "what_changes": "the ligand", "here": "CH₃COO"}, {"series": "On HfF₄(100), one Hf atom takes one CH₃COO after another", "what_changes": "their number", "here": 1}], "method": {"slab": "The slab was cut from the crystal, at r²SCAN+rVV10's lattice, as a stoichiometric and nonpolar one whose ending the learned potential PET-MAD chose. Both its sides were relaxed in r²SCAN+rVV10 before its lowest atoms were held. For this record DFT relaxed all but the 54 held atoms of the slab's 160 (Hf₃₂F₁₂₈), in a periodic cell of 12.51 by 12.51 Å at 104° (1.52 nm²) that is 32.5 Å high.", "dft": "Plane-wave PAW DFT in our DFT code, with a cutoff of 570 eV (around which the plane waves fade out), the Γ point alone, Gaussian smearing of 0.02 eV and a dipole correction. Each gas is one molecule in a box, at the same cutoff. Structures were converged on r²SCAN+rVV10's own forces, to 0.03 eV/Å unless a doubt says otherwise, by our optimiser, in which a learned potential only chooses the next point. Each energy is then a single point with a search for lower electronic states, magnetic ones included. The values in HSE06-D3(BJ), rev-vdW-DF2, RPBE and ωB97M-V are such single points on r²SCAN+rVV10's structures, and not those methods' own minima or saddles. RPBE has no dispersion term, so can put a state that dispersion binds, as it does a large adsorbed molecule, far too high.", "search": "Each changed surface was searched with the potential PET-MAD-S 1.6, learned from r²SCAN without spin, with D3(BJ) added, in 144 to 480 relaxations from random starts, short hot dynamics, ligands placed anew and hops of anions. Only forms in which every ligand is whole and bonded to the reacting atom, and no other metal atom has moved by over 1.6 Å, were counted. Those counts include a deeper search, from new starts and with more moves of anions, for the surface without its Hf atom and 4 F. The vacancy was also searched without the limit on moves, which gained 0.1 eV at most. Molecules' shapes and spins were searched with the learned potential OrbMol-v2. DFT relaxed the lowest one or few of each, and its own lowest is given. A lower form may exist.", "crystal": "The bulk crystal is HfF₄ in the space group C2/c, relaxed in r²SCAN+rVV10, with a 3×3×4 mesh of k-points."}, "known_errors": ["This sort missed our check against the temperatures at which chlorosilanes and TiCl₄ begin to etch fluoride powders, which tests only an order. Over 17 cases, the energy of an atom's whole removal from one flat face in r²SCAN+rVV10 put 28 of 38 like pairs (74%) in the measured order, where the mark was 75% and chance gives 50%. Those cases rest on seven slabs, and no other ligand or sort of surface was tested.", "A search with twice the effort and another seed led DFT to a form of one of the changed surfaces over 0.1 eV lower in 11 of 46 repeated cases (by up to 1.33 eV). Those repeats were made without any deeper search. On halides, slabs with 1.5 to 2.1 times the atoms changed 12 cases' energies by 0.076 eV on average (2.1% of their mean size), and by at most 0.22. VASP, on the same structures and where it found the same total moments, changed 26 cases' energies by 0.035 eV on average (1.3% of their mean size), and by at most 0.18. A finer k-mesh changed 24 cases' energies by 0.007 eV on average (0.2% of their mean size), and by at most 0.08.", "With two or more ligands on the atom, one search alone can miss a far lower form. ", "Molecules and crystals passed our check of the changes between like cases, against measured or tabulated enthalpies, which include the vibrations that these energies lack. r²SCAN+rVV10's mean errors, with their shares of the enthalpies' mean size, were 0.17 eV (5%) for 19 sublimations of halides, 0.10 eV (9%) for 13 gaseous dimers and adducts, 0.31 eV (33%) for 9 gas reactions that each exchange two to four F for Cl (half of it from InF₃ alone) and 0.33 eV (35%) for 4 reactions that form gaseous acetylacetonates. In the first two groups its values mostly lie above the enthalpies. On r²SCAN+rVV10's structures the four shares were 4, 8, 50 and 52% in HSE06-D3(BJ); 11, 10, 39 and 46% in rev-vdW-DF2; 43, 42, 41 and 53% in RPBE; 4, 5, 35 and 24% in ωB97M-V.", "Energies are electronic ones, extrapolated to no smearing, with no zero-point, thermal or entropy terms and no spin–orbit coupling. They hold for this slab and coverage, and the slab's size wasn't varied for this case.", "These are differences between minima. No barrier was calculated, nor any decomposition of the ligands, and each gas is the one written molecule, though some would condense or form larger ones."], "values": [{"quantity": "energy to take up the last ligand from its acid", "definition": "[the starting surface] + CH₃COOH → [the surface with 1 CH₃COO on its Hf atom and 1 F fewer] + HF", "eV": {"r²SCAN+rVV10": -0.82, "HSE06-D3(BJ)": -0.79, "rev-vdW-DF2": -0.62, "RPBE": 0.11, "ωB97M-V": -0.86}, "agreement": "The 4 methods with dispersion agree on the sign, and span 0.24 eV, or 29% of r²SCAN+rVV10's value. RPBE, without dispersion, has the opposite sign to r²SCAN+rVV10."}, {"quantity": "energy for the atom to leave with its ligands", "definition": "[the surface with 1 CH₃COO on its Hf atom and 1 F fewer] → [the surface without its Hf atom and 4 F] + HfF₃(CH₃COO)", "eV": {"r²SCAN+rVV10": 4.52, "HSE06-D3(BJ)": 4.09, "rev-vdW-DF2": 3.44, "RPBE": 0.99, "ωB97M-V": 4.58}, "agreement": "The 4 methods with dispersion agree on the sign, and span 1.14 eV, or 25% of r²SCAN+rVV10's value. RPBE, without dispersion, has the same sign as r²SCAN+rVV10."}, {"quantity": "energy for the atom to leave as its plain halide", "definition": "[the starting surface] → [the surface without its Hf atom and 4 F] + HfF₄", "eV": {"r²SCAN+rVV10": 3.65, "HSE06-D3(BJ)": 3.23, "rev-vdW-DF2": 2.69, "RPBE": 0.81, "ωB97M-V": 3.69}, "agreement": "The 4 methods with dispersion agree on the sign, and span 1.00 eV, or 27% of r²SCAN+rVV10's value. RPBE, without dispersion, has the same sign as r²SCAN+rVV10."}, {"quantity": "energy of the whole removal from this site", "definition": "[the starting surface] + CH₃COOH → [the surface without its Hf atom and 4 F] + HfF₃(CH₃COO) + HF", "eV": {"r²SCAN+rVV10": 3.7, "HSE06-D3(BJ)": 3.29, "rev-vdW-DF2": 2.82, "RPBE": 1.1, "ωB97M-V": 3.72}, "agreement": "The 4 methods with dispersion agree on the sign, and span 0.90 eV, or 24% of r²SCAN+rVV10's value. RPBE, without dispersion, has the same sign as r²SCAN+rVV10."}, {"quantity": "energy of the whole removal from the bulk crystal", "definition": "[one Hf atom's share of the bulk crystal] + CH₃COOH → HfF₃(CH₃COO) + HF", "eV": {"r²SCAN+rVV10": 2.78, "HSE06-D3(BJ)": 2.45, "rev-vdW-DF2": 2.11, "RPBE": 0.78, "ωB97M-V": 2.81}, "agreement": "The 4 methods with dispersion agree on the sign, and span 0.70 eV, or 25% of r²SCAN+rVV10's value. RPBE, without dispersion, has the same sign as r²SCAN+rVV10."}], "states": {"about": "All of these are r²SCAN+rVV10's, unless a key names another method. An atom's number is its place in the cell, and a bonded neighbour is any atom within about 1.3 times the sum of the covalent radii. A slab's gap and edges are those of the whole thin slab at its k-points, surface states and underside included, so they aren't the material's own. Where a molecule has no bound empty level, its LUMO is a state of its box. The dipole is the whole cell's, and is positive where its positive end is on top. Numbers differ from state to state. Positions are those of the reacting atom, its ligands and their bonded neighbours, or of the atoms around a vacancy, with the vacuum along +z.", "each": [{"state": "the starting surface", "formula": "Hf₃₂F₁₂₈", "bonded_neighbours_Å": {"Hf30": "F148 1.87, F128 2.01, F134 2.02, F117 2.02, F139 2.04, F109 2.11"}, "bonds_that_tie_it_to_the_surface_Å": {"Hf30": [2.01, 2.02, 2.02, 2.04, 2.11]}, "bader_charges_e": {"Hf30": 2.91}, "gap_eV": {"r²SCAN+rVV10": 6.05, "HSE06-D3(BJ)": 7.61}, "band_edges_from_the_vacuum_eV": {"r²SCAN+rVV10": {"highest_filled": -10.83, "lowest_empty": -4.78}, "HSE06-D3(BJ)": {"highest_filled": -11.99, "lowest_empty": -4.38}}, "dipole_e_Å": 0.0, "positions_Å": "Hf30 4.20 6.51 17.83; F109 5.38 6.00 16.17; F117 4.10 4.52 18.15; F128 5.95 7.34 18.35; F134 3.69 8.34 17.14; F139 2.76 6.08 16.46; F148 3.32 6.80 19.46"}, {"state": "the surface with 1 CH₃COO on its Hf atom and 1 F fewer", "formula": "Hf₃₂C₂H₃O₂F₁₂₇", "other_starts_relaxed_by_dft_lie_higher_by_eV": [0.33, 0.44], "bonded_neighbours_Å": {"Hf30": "F147 1.88, F117 2.08, F133 2.09, F128 2.10, F109 2.11, F138 2.12, O160 2.11"}, "bonds_that_tie_it_to_the_surface_Å": {"Hf30": [2.08, 2.09, 2.1, 2.11, 2.12]}, "ligands'_bonds_to_metal_atoms_Å": ["CH₃COO: O160–Hf30 2.11, O163–Hf21 2.07"], "rise_from_its_starting_place_Å": 0.02, "bader_charges_e": {"Hf30": 2.92, "O160": -1.28, "O163": -1.26, "sum over the ligands": -0.63}, "gap_eV": {"r²SCAN+rVV10": 4.89, "HSE06-D3(BJ)": 6.28}, "band_edges_from_the_vacuum_eV": {"r²SCAN+rVV10": {"highest_filled": -9.17, "lowest_empty": -4.28}, "HSE06-D3(BJ)": {"highest_filled": -10.16, "lowest_empty": -3.87}}, "dipole_e_Å": 0.42, "positions_Å": "Hf21 7.66 8.71 17.88; Hf30 4.32 6.52 17.85; F109 5.40 6.03 16.11; F117 3.85 4.51 18.14; F128 5.69 8.11 17.89; F133 3.43 8.26 17.10; F138 2.83 6.01 16.44; F147 3.44 6.91 19.47; O160 6.02 5.74 18.83; C161 7.16 5.97 19.31; C162 7.68 5.08 20.39; O163 7.90 6.93 18.92; H164 7.30 4.07 20.27; H165 8.77 5.10 20.42; H166 7.30 5.48 21.33"}, {"state": "CH₃COOH", "formula": "C₂H₄O₂", "bonded_neighbours_Å": {"H1": "O2 0.97"}, "bader_charges_e": {"H1": 0.59, "O5": -1.23}}, {"state": "HF", "formula": "HF", "bonded_neighbours_Å": {"H1": "F2 0.92"}, "bader_charges_e": {"H1": 0.72, "F2": -0.72}}, {"state": "the surface without its Hf atom and 4 F", "formula": "Hf₃₁F₁₂₄", "other_starts_relaxed_by_dft_lie_higher_by_eV": [0.05, 0.13, 0.31], "bonded_neighbours_Å": {"F136": "Hf30 1.91", "F115": "Hf24 1.88", "Hf21": "F126 1.88, F138 1.89, F108 2.01, F109 2.11, F125 2.13, F112 2.14", "Hf24": "F115 1.88, F140 1.89, F141 2.03, F116 2.07, F121 2.11, F130 2.13", "Hf29": "F143 1.86, F129 2.03, F123 2.05, F128 2.06, F127 2.06, F137 2.08", "Hf22": "F52 2.02, F50 2.03, F112 2.04, F53 2.04, F45 2.08, F118 2.08, F111 2.09", "F126": "Hf21 1.88", "Hf25": "F139 1.88, F131 1.91, F122 2.13, F141 2.14, F117 2.15, F114 2.16, F108 2.20"}, "gap_eV": {"r²SCAN+rVV10": 5.8, "HSE06-D3(BJ)": 7.39}, "dipole_e_Å": -0.1, "positions_Å": "Hf21 -1.84 -3.47 17.81; Hf22 -2.16 -6.42 15.01; Hf24 2.93 2.53 17.92; Hf25 -0.41 0.39 17.89; Hf29 2.57 10.26 16.90; F115 2.97 4.06 19.01; F126 -1.27 -4.56 19.22; F136 2.88 6.15 16.21"}, {"state": "HfF₃(CH₃COO)", "formula": "HfC₂H₃O₂F₃", "bonded_neighbours_Å": {"Hf1": "F4 1.89, F2 1.89, F3 1.89, O5 2.15, O8 2.21, C6 2.55"}, "bader_charges_e": {"Hf1": 2.77, "F2": -0.69, "F3": -0.7, "F4": -0.69, "O5": -1.25, "O8": -1.25}, "homo_lumo_gap_eV": {"r²SCAN+rVV10": 6.22, "HSE06-D3(BJ)": 7.61}, "positions_Å": "Hf1 8.33 7.55 9.05; F2 9.24 6.26 8.02; F3 6.78 6.62 9.61; F4 9.19 7.95 10.68; O5 7.04 8.99 8.11; C6 8.03 9.69 7.69; C7 7.80 10.93 6.92; O8 9.19 9.27 7.97; H9 8.72 11.29 6.46; H10 7.41 11.69 7.60; H11 7.03 10.76 6.16"}, {"state": "HfF₄", "formula": "HfF₄", "bonded_neighbours_Å": {"Hf1": "F5 1.89, F2 1.89, F4 1.89, F3 1.89"}, "bader_charges_e": {"Hf1": 2.78, "F5": -0.69}}]}, "run_times": ["r²SCAN+rVV10 relaxation in our DFT code, with the learned potential PET-MAD choosing the steps, 12 runs (155 to 166 atoms): 59 to 114 s each on 16 vCPUs (AMD EPYC).", "r²SCAN+rVV10 single point in our DFT code, with a search for lower electronic states, 12 runs (155 to 166 atoms): 144 to 876 s each on 16 vCPUs (AMD EPYC, Intel Xeon).", "search for low forms with the learned potential PET-MAD and D3(BJ), 3 runs (155 to 166 atoms): 1,675 to 5,680 s each on 16 vCPUs (AMD EPYC, Intel Xeon).", "search for low forms with the learned potential PET-MAD and D3(BJ), 3 runs (155 to 160 atoms): 2,916 to 3,122 s each on 32 vCPUs (AMD EPYC).", "rev-vdW-DF2 single point in our DFT code, with a search for lower electronic states, 4 runs (155 to 166 atoms): 68 to 219 s each on 16 vCPUs (AMD EPYC, Intel Xeon).", "RPBE single point in our DFT code, with a search for lower electronic states, 4 runs (155 to 166 atoms): 55 to 144 s each on 16 vCPUs (AMD EPYC, Intel Xeon).", "HSE06-D3(BJ) single point in our DFT code, with a search for lower electronic states, 2 runs (155 to 160 atoms): 26 to 29 s each on one H200.", "ωB97M-V single point in our DFT code, with a search for lower electronic states, 2 runs (155 to 160 atoms): 72 to 75 s each on one H200.", "HSE06-D3(BJ) single point in our DFT code, with a search for lower electronic states (166 atoms): 2,589 s on 16 vCPUs (Intel Xeon).", "a run of our DFT code that needed more memory (166 atoms): 1,228 s on 16 vCPUs (AMD EPYC).", "ωB97M-V single point in our DFT code, with a search for lower electronic states, 2 runs (155 to 166 atoms): 77 to 102 s each on one H100.", "search for a molecule's low forms with the learned potential OrbMol-v2, 4 runs (2 to 11 atoms): 14 to 20 s each on 8 vCPUs (AMD EPYC, Intel Xeon).", "r²SCAN+rVV10 relaxation of a molecule in our DFT code, with the learned potential OrbMol-v2 choosing the steps, 4 runs (2 to 11 atoms): 12 to 36 s each on 16 vCPUs (AMD EPYC).", "r²SCAN+rVV10 single point of a molecule in our DFT code, with a search for lower electronic states, 4 runs (2 to 11 atoms): 32 to 131 s each on 8 vCPUs (AMD EPYC).", "rev-vdW-DF2 single point of a molecule in our DFT code, with a search for lower electronic states, 4 runs (2 to 11 atoms): 18 to 67 s each on 8 vCPUs (AMD EPYC).", "RPBE single point of a molecule in our DFT code, with a search for lower electronic states, 4 runs (2 to 11 atoms): 9 to 46 s each on 8 vCPUs (AMD EPYC).", "HSE06-D3(BJ) single point of a molecule in our DFT code, with a search for lower electronic states, 2 runs (2 to 8 atoms): 19 to 28 s each on 8 vCPUs (AMD EPYC).", "ωB97M-V single point of a molecule in our DFT code, with a search for lower electronic states, 2 runs (2 to 8 atoms): 66 to 117 s each on 8 vCPUs (AMD EPYC).", "HSE06-D3(BJ) single point in our DFT code, with a search for lower electronic states (155 atoms): 26 s on one H100.", "HSE06-D3(BJ) single point of a molecule in our DFT code, with a search for lower electronic states (11 atoms): 79 s on 16 vCPUs (AMD EPYC).", "ωB97M-V single point of a molecule in our DFT code, with a search for lower electronic states (11 atoms): 475 s on 16 vCPUs (Intel Xeon).", "HSE06-D3(BJ) single point of a molecule in our DFT code, with a search for lower electronic states (5 atoms): 11 s on one H200.", "ωB97M-V single point of a molecule in our DFT code, with a search for lower electronic states (5 atoms): 17 s on one H100.", "r²SCAN+rVV10 single point of the bulk crystal in our DFT code, with a search for lower electronic states (30 atoms): 32 s on 16 vCPUs (AMD EPYC).", "rev-vdW-DF2 single point of the bulk crystal in our DFT code, with a search for lower electronic states (30 atoms): 13 s on 16 vCPUs (AMD EPYC).", "RPBE single point of the bulk crystal in our DFT code, with a search for lower electronic states (30 atoms): 12 s on 16 vCPUs (AMD EPYC).", "HSE06-D3(BJ) single point of the bulk crystal in our DFT code, with a search for lower electronic states (30 atoms): 26 s on one H200.", "ωB97M-V single point of the bulk crystal in our DFT code, with a search for lower electronic states (30 atoms): 43 s on one H200."]}